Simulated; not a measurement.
{"series": "Core levels after adsorption of the compounds MCl4 on bare Al(111)", "what_changes": "the central atom M", "about": "These values are gathered from the members' own records, and the series may have further members that aren't given here. A pair of members is compared in the methods that have both. The methods disagree on it if two put it in opposite orders, each by more than any stated margin, and it's otherwise too close to tell if one is within that margin. Signs are counted likewise. A percentage is null where the mean size is within the margin. Agreement between methods doesn't show that they're right.", "quantities": [{"quantity": "shift of the named atom's line from the free molecule's, in eV", "methods_and_checks": ["Plane-wave PAW DFT in VASP 6.6.1, as the difference of total energies with and without a core hole, corrected on a surface for the hole's periodic images. Each functional takes the same structure, which r²SCAN+rVV10 in our DFT code relaxed, mostly from a learned potential's proposal. Each element's binding energies are tied to one measured line, so the functionals' agreement on their size shows little, and it's their changes between members that test them. The runs have a frozen core, and on our test molecules r²SCAN's 2p shifts of Al, Si, P and S were on average 6 to 7% larger than all-electron PySCF's, by up to 0.6 eV, and some metals' were off by as large a share or more. A small shift whose initial- and final-state parts nearly cancel can be off by a larger one. A member with unlike atoms of an element gives the sort that its note names. Unless the quantity names an element, that atom can be of another element from one member to the next, as the one that binds comes first. Outside metals each face has its own zero, its vacuum level, so a change of binding energy between faces includes that of their potentials, and spectra wouldn't show it as it stands. Members can differ in their site and coverage, and their own records have the known errors."], "members": [{"member": "TiCl4", "note": "2p3/2 of Ti in TiCl4, bonded to 4 Cl, and to 4 Al of the surface; counted from free TiCl4's Ti bonded to 4 Cl; its own record has a doubt; its sort is unchecked against measurements. The runs have no spin, and for such a Ti cases with and without spin compare poorly.", "RPBE": -5.86, "PBEsol": -5.71}, {"member": "ZrCl4", "note": "3d5/2 of Zr in ZrCl4, bonded to 4 Cl, and to 4 Al of the surface; counted from free ZrCl4's Zr bonded to 4 Cl; its sort is unchecked against measurements", "r²SCAN": -4.93, "RPBE": -4.79, "PBEsol": -4.67}, {"member": "HfCl4", "note": "4f7/2 of Hf in HfCl4, bonded to 4 Cl, and to 3 Al of the surface; counted from free HfCl4's Hf bonded to 4 Cl; its sort is unchecked against measurements", "r²SCAN": -4.3, "RPBE": -4.18, "PBEsol": -4.11}]}, {"quantity": "Cl 2p3/2 binding energy from the Fermi level, in eV", "methods_and_checks": ["Plane-wave PAW DFT in VASP 6.6.1, as the difference of total energies with and without a core hole, corrected on a surface for the hole's periodic images. Each functional takes the same structure, which r²SCAN+rVV10 in our DFT code relaxed, mostly from a learned potential's proposal. Each element's binding energies are tied to one measured line, so the functionals' agreement on their size shows little, and it's their changes between members that test them. The runs have a frozen core, and on our test molecules r²SCAN's 2p shifts of Al, Si, P and S were on average 6 to 7% larger than all-electron PySCF's, by up to 0.6 eV, and some metals' were off by as large a share or more. A small shift whose initial- and final-state parts nearly cancel can be off by a larger one. A member with unlike atoms of an element gives the sort that its note names. Unless the quantity names an element, that atom can be of another element from one member to the next, as the one that binds comes first. Outside metals each face has its own zero, its vacuum level, so a change of binding energy between faces includes that of their potentials, and spectra wouldn't show it as it stands. Members can differ in their site and coverage, and their own records have the known errors."], "members": [{"member": "TiCl4", "note": "2p3/2 of Cl in TiCl4, bonded to Ti, and to Al of the surface; its sort is unchecked against measurements", "r²SCAN": 198.82, "RPBE": 198.82, "PBEsol": 198.89}, {"member": "ZrCl4", "note": "2p3/2 of Cl in ZrCl4, bonded to Zr, and to Al of the surface; its sort is unchecked against measurements", "r²SCAN": 198.9, "RPBE": 198.89, "PBEsol": 198.95}, {"member": "HfCl4", "note": "2p3/2 of Cl in HfCl4, bonded to Hf, and to Al of the surface; its sort is unchecked against measurements", "r²SCAN": 199.02, "RPBE": 199.02, "PBEsol": 199.06}], "agreement": {"margin": 0.1, "all methods": {"on_each_member's_sign": {"agree": 3, "disagree": 0}, "on_each_pair's_order": {"agree": 2, "disagree": 0, "too_close_to_tell": 1}}, "RPBE against r²SCAN": {"on_each_member's_sign": {"agree": 3, "disagree": 0}, "on_each_pair's_order": {"agree": 2, "disagree": 0, "too_close_to_tell": 1}, "mean_difference": -0.00333, "mean_absolute_difference_as_percent_of_the_mean_size": 0.0, "mean_absolute_difference_in_changes_between_members_as_percent_of_their_mean_size": 5.0}, "PBEsol against r²SCAN": {"on_each_member's_sign": {"agree": 3, "disagree": 0}, "on_each_pair's_order": {"agree": 2, "disagree": 0, "too_close_to_tell": 1}, "mean_difference": 0.0533, "mean_absolute_difference_as_percent_of_the_mean_size": 0.0, "mean_absolute_difference_in_changes_between_members_as_percent_of_their_mean_size": 15.0}}}, {"quantity": "shift from the substrate's own line, of a surface atom that the species has changed, in eV", "methods_and_checks": ["Plane-wave PAW DFT in VASP 6.6.1, as the difference of total energies with and without a core hole, corrected on a surface for the hole's periodic images. Each functional takes the same structure, which r²SCAN+rVV10 in our DFT code relaxed, mostly from a learned potential's proposal. Each element's binding energies are tied to one measured line, so the functionals' agreement on their size shows little, and it's their changes between members that test them. The runs have a frozen core, and on our test molecules r²SCAN's 2p shifts of Al, Si, P and S were on average 6 to 7% larger than all-electron PySCF's, by up to 0.6 eV, and some metals' were off by as large a share or more. A small shift whose initial- and final-state parts nearly cancel can be off by a larger one. A member with unlike atoms of an element gives the sort that its note names. Unless the quantity names an element, that atom can be of another element from one member to the next, as the one that binds comes first. Outside metals each face has its own zero, its vacuum level, so a change of binding energy between faces includes that of their potentials, and spectra wouldn't show it as it stands. Members can differ in their site and coverage, and their own records have the known errors."], "members": [{"member": "TiCl4", "note": "2p3/2 of surface Al bonded to 6 Al, and to Cl and Ti of the species; its sort is unchecked against measurements", "r²SCAN": 0.48, "RPBE": 0.49, "PBEsol": 0.48}, {"member": "ZrCl4", "note": "2p3/2 of surface Al bonded to 6 Al, and to Cl and Zr of the species; its sort is unchecked against measurements", "r²SCAN": 0.48, "RPBE": 0.49, "PBEsol": 0.48}, {"member": "HfCl4", "note": "2p3/2 of surface Al bonded to 6 Al, and to Cl of the species; its sort is unchecked against measurements", "r²SCAN": 0.5, "RPBE": 0.51, "PBEsol": 0.51}], "agreement": {"margin": 0.1, "all methods": {"on_each_member's_sign": {"agree": 3, "disagree": 0}, "on_each_pair's_order": {"agree": 0, "disagree": 0, "too_close_to_tell": 3}}, "RPBE against r²SCAN": {"on_each_member's_sign": {"agree": 3, "disagree": 0}, "on_each_pair's_order": {"agree": 0, "disagree": 0, "too_close_to_tell": 3}, "mean_difference": 0.01, "mean_absolute_difference_as_percent_of_the_mean_size": 2.1, "mean_absolute_difference_in_changes_between_members_as_percent_of_their_mean_size": null}, "PBEsol against r²SCAN": {"on_each_member's_sign": {"agree": 3, "disagree": 0}, "on_each_pair's_order": {"agree": 0, "disagree": 0, "too_close_to_tell": 3}, "mean_difference": 0.00333, "mean_absolute_difference_as_percent_of_the_mean_size": 0.7, "mean_absolute_difference_in_changes_between_members_as_percent_of_their_mean_size": null}}}]}